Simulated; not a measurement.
{"film": "Ru", "face": "Ru(10-11)", "precursor": "Ru(chd)(CO)3", "co_reactants": ["HCOOH"], "abbreviations": {"chd": "1,3-cyclohexadiene, C6H8", "C6H6": "benzene, C6H6"}, "about": "A calculated cycle of thermal atomic layer deposition (ALD), in growth on one face of the film itself, so it says nothing of nucleation on another material. Its values are calculated, and use a measurement only where they say so. The precursor and the process may never have been tried, and volatility wasn't calculated. * marks an adsorbed species, (g) a gas and (s) a solid. Formulas show which atoms are joined, and no multiple bonds.", "caveat": "In rev-vdW-DF2's tests of this slab with Cl, CO and an adatom, a finer k-mesh than the energies' moved an energy of adsorption by up to 0.02 eV (1.0%), a wider cell (where the site was the same) by 0.008 eV (0.4%), and more held layers by 0.09 eV (4.8%), where the percentages are of those energies' mean size.", "series": ["Thermal ALD on Ru(10-11) with HCOOH, in which the metal's precursor changes", "Thermal ALD on Ru(10-11) from Ru(chd)(CO)3, in which the co-reactant changes", "Thermal ALD from Ru(chd)(CO)3 and HCOOH, in which the film or its face changes"], "conditions": "Ru(chd)(CO)3 at 10 Pa for 2 s, then HCOOH at 100 Pa for 10 s, each followed by 5 s in vacuum.", "method": {"slab": "The slab was cut from the crystal at rev-vdW-DF2's lattice (a = 2.711, c = 4.276 Å), and is 6.5 Å thick, with its lowest 50% of atoms held. In rev-vdW-DF2 its surface energy is 10% above that of the lowest face that was tried, (0001).", "dft": "Plane-wave PAW DFT in our DFT code. Each adsorbed fragment and each step was calculated alone on a slab about 11 to 14 Å wide. Learned potentials proposed poses and paths, and rev-vdW-DF2 gave the structures and the adsorbates' harmonic vibrations. r²SCAN+rVV10, optB88-vdW and RPBE are single points on those. optB88-vdW is close kin to rev-vdW-DF2, so their agreement shows little. RPBE has no dispersion, and can leave a molecule unbound on those structures, which acts as a false barrier to its landing, so its kinetics means little for bulky precursors.", "network": "The steps were listed by rule: the loss of each ligand, the scissions of small fragments, chosen transfers of H and of ligands, and the ways to volatile products. A step outside that list may be faster. A metal complex or silane that any of our cycles doses is taken only in the pose in which it lands, even where a step makes it on the face. Some have a form that is lower by 0.2 to about 2 eV, so such a step can be far too slow. A larger ligand breaks down only by the one or two routes that a rough search with the learned potential PET-MAD found easiest, and takes H in one order. That choice matters: for one Ru precursor, adding other cycles' carbon fragments cut the growth 7 to 600 times, and the precursor's own deposition thousands of times.", "rates": "Harmonic transition-state theory, on the adsorbates' own modes less a saddle's lowest, with those under 50 cm⁻¹ raised to that, and ideal gases with their full entropy. There's no tunnelling, and equivalent paths count once. Diffusion and a molecule's landing in its adsorbed state are assumed to have no barrier. An atom joins or leaves a solid, with no barrier, as a bare adatom. On a flat face a lone one usually lies well above the solid, so the last ligand may leave more easily at a real step or island. A metal atom can also do so with one of the face's O, as at a kink, and in a further run with one halogen. Either can give etching, which may or may not be real. Where DFT's layers of a compound film's own elements, or of Al or Zn, gather into islands, atoms also pass straight between those and the solids, which can speed etching as well as growth, though a step's values are a lone adatom's. Other atoms first have to leave theirs.", "simulation": "Our own mean-field rate equations, with 15 sites a nm² and nothing fitted to measurements, ran from the clean face for up to 100 cycles. Residues can go on building up for thousands, so even a growth that isn't marked as still changing may later fall, or stop. By-products never return, one with a metal, Si or B but no C or H leaves no faster than its vapour pressure in that functional allows (where it isn't also a reactant, and the calculated solids and 100 Pa of O2 can make it up; RPBE's is often many powers of ten above the others', and can give false etching), and the face keeps its structure. In a cycle, residues stay on top and block the face, and a solid that their chemical potentials favour is only noted. The precursor was also run by itself, on the steps that all its cycles on this face share, and once more with its metal's carbides, nitrides, oxides and phosphides free to grow and one atomic layer of the film within reach. Any carbon of its own can also become graphite, with no barrier, in a third such run, and in no other. In those three its own O, and its N except on a nitride, are crowded as its other fragments are. No other solid has a surface of its own, so the model can miss the growth of an oxide that ends a real window. The cycles ended sooner only where they repeated exactly, or were very slow to integrate. Any others are marked as still changing if their deposit varied by over 5% plus 0.005 atoms a nm² in the last 30, unless they swing. A swing's mean can depend on the time steps. Bare foreign adatoms that are under 1e-20 a site name no solid, unless the face also holds islands of them, or bare carbon chains.", "crowding": "A fragment's binding weakens as in DFT's layers of it, or of one with the same two or more atoms other than H, and steeply beyond the densest, which a small cell can make too sharp for a large ligand. Any other, and NH3, is raised by the layer's spreading pressure times its van der Waals footprint, and if it's volatile by at most its binding. Any attraction in DFT's layers is left out, unless single atoms gather into islands. A gas with a calculated vapour pressure counts as volatile above 1e-4 Pa, a sharp switch that can itself start or stop the growth. Only this cycle's own layers lend their curves, so another cycle on this face may crowd the same fragment differently. A molecule that may lie on top of the layer takes almost no room, so one that evaporates slowly can pile up past a layer. A metal complex's saddle is raised as its reactants are, and any other by the mean of its two sides. There are no hydrogen bonds between unlike species, so NH3 and H2O are hindered too much. In 5678 of our rev-vdW-DF2 calculations of a fragment or a saddle in a layer of another, made after this rule was chosen, the mean rise was 0.52 eV, and 0.80 eV by this rule, whose mean error was 0.50 eV (77% of the rises' mean size). 40% of those layers were of O, CO, Cl or F, and 75% on pure metals. A full layer can jam, since a step's products need their whole size in it, which can give a false lack of growth. Growth can be very sensitive to those sizes: making one residue 7% smaller cut one cycle's a hundredfold, and giving fragments that differ only in H their own sizes, in place of one, moved some onsets by over 200 K, in several functionals alike. The model also assumes that H crowds only H, that bare metal atoms crowd only each other, that a co-reactant's own O, N, halogen, Si, B, Al or Zn species crowd only each other (but for O beside a halide or oxide precursor), and that all the rest crowd each other. In DFT's layers those groups do crowd each other. The assumption stands in for a real layer's defects and for reactions on top of it, so the groups' amounts can add up to more than a real face holds. One further run has a single group. Where a layer was calculated in two cells, and its lone fragment binds more strongly in the wider one than in the narrower, that gain is left out, as is any smaller repulsion."}, "checks_against_measurements": ["This model missed our pass mark against published processes (70% of each outcome right, and temperatures within 50 K, better than guessing their median and 75% in order). So did an earlier version, whose cases guided its changes. It ran at its own doses, on flat faces, and is fitted to no case, but wasn't built blind to any. Growth counted, self-limited or not, at any temperature that the paper tried, unless one foreign solid stayed favoured. The figures are rev-vdW-DF2's. Its new cases are too few for a pass. Of 6 processes that grew the metal, it grew it in 3, but all of those are just old cases with one more dose. In 6 that grew an oxide or a nitride, it grew no metal, but nothing else either. For 7 precursors, its temperatures of decomposition were a mean 219 K from the published ones (42% of the absolute temperature; +162 K with its sign), or 120 K (23%; +40 K) if their carbon can become graphite, against 85 K for guessing their median. Many of the published ones are only upper bounds, and one is disputed. On the old cases, which are no test of the changes, it grew the metal in 19 of the 24 that did (RPBE in 4, and rev-vdW-DF2 in 2 if every adsorbate crowds every other), and wrongly in 3 of the 11 that didn't. It was off by 78 K (16%; +58 K) in 18 lowest reported temperatures of growth, against 47 K for guessing, and by 267 K (50%; +255 K) in 8 of decomposition, or 126 K (24%; +37 K) with graphite, against 86 K. Temperatures outside 50 to 650 °C count as those ends, and without graphite 9 of the 15 precursors didn't decompose below 650 °C. Most of the processes that grew the metal burn the ligands of Ru, Rh or Ir, and none confirms the model's growth from a chloride, or of a silicide or an aluminide.", "The model also missed our pass mark on published processes for Co, Cu, Ni, Pt, W and four nitrides, with no silicide or aluminide among them. They were listed beforehand, but the model was then changed after runs on closely related cycles, and a few weren't calculated. In rev-vdW-DF2 it grew the metal in 13 of 15 that did (7 if every adsorbate crowds every other, and 4 in RPBE), though two of those were only a Cu precursor's own decomposition. The count stayed at 13 until more of nitrogen's steps were added, which made it 14, but that came after these results had been seen, so the gain is no test. It grew the metal in just 2 of 12 more that had been set aside as poorer tests. It grew a conducting nitride in 2 of 10 that did, and only from 450 °C. Of 28 that gave an oxide, another nitride or nothing, it wrongly grew the conductor in 11 (4 with that crowding), and nothing in 14. With O₂ or O₃ as the only co-reactant, all 12 processes of Co, Cu, Ni and W really gave oxides, but it gave the metal in 7. It was off by a mean 122 K (23% of the absolute temperature; +89 K with its sign) in 11 lowest reported temperatures of growth, most of all on the nitrides, against 79 K for guessing their median. In 11 temperatures of decomposition, many only bounds and none on Cu or Ni, it was off by 264 K (51%; +264 K), or 135 K (26%; +84 K) with graphite, against 66 K. Those figures count as 650 °C the 2 that didn't grow below that, and the 7 that didn't decompose (1 with graphite).", "Against the tabulated enthalpies of 26 whole reactions of 12 precursors (halides, carbonyls and RuO₄), for each molecule of precursor, the mean absolute error was 1.57 eV (47% of the mean size) in rev-vdW-DF2, 1.59 (47%) in r²SCAN+rVV10, 1.94 (57%) in optB88-vdW and 1.76 (52%) in RPBE. Every one was too far uphill in every method, so the methods' spread doesn't show this error. VASP repeated three of them in all but RPBE, and was a further 0.05 to 0.36 eV uphill (2% to 13% of the error). In rev-vdW-DF2, 93 differences between them of over 0.3 eV (5.1 on average) were 15% off, and 95% had the right sign. So rev-vdW-DF2 missed our pass mark (0.5 eV and 15%). For 3 that burn two precursors' ligands, the mean absolute error was 5.53 eV (8.9% of the mean size) in rev-vdW-DF2, 4.46 (7.1%) in r²SCAN+rVV10, 5.67 (9.1%) in optB88-vdW and 4.88 (7.8%) in RPBE. So rev-vdW-DF2 missed our pass mark (the same).", "Against 15 barriers of small molecules on Ru, Rh, Ir and NiAl, derived from measurements (three are those of functionals that match molecular beams, one of them RPBE), the mean absolute error was 0.41 eV (46% of the mean size) in rev-vdW-DF2, 0.50 (55%) in r²SCAN+rVV10, 0.35 (39%) in optB88-vdW and 0.16 (18%) in RPBE. On average rev-vdW-DF2 put the 7 from the gas 0.56 eV (77%) too low, the 5 splittings on the surface 0.29 eV (31%) too low and the 3 recombinations 0.28 eV (22%) too high. In rev-vdW-DF2, 29 differences between them of over 0.2 eV (0.87 on average) were 58% off, and 86% had the right sign. So rev-vdW-DF2 missed our pass mark (0.2 eV and 25%, with differences under 50% off and 85% right in sign). RPBE met it. Trends between faces are barely tested. No measured case had a halogen, a precursor or a large ligand, or was on Mo or a silicide.", "Against 9 binding energies of H, O and small molecules on Ru, Rh and Ir, derived from measurements, the mean absolute error was 0.33 eV (29% of the mean size) in rev-vdW-DF2, 0.49 (43%) in r²SCAN+rVV10, 0.33 (29%) in optB88-vdW and 0.29 (25%) in RPBE. In rev-vdW-DF2, all of them were too strong. RPBE's error is mostly that of NH₃ and two alkanes, which it binds too weakly or not at all. In rev-vdW-DF2, 7 differences between them of over 0.2 eV (0.61 on average) were 25% off, and 100% had the right sign. So rev-vdW-DF2 missed our pass mark (0.2 eV and 25%, with differences under 50% off and 85% right in sign). Trends between faces are barely tested. No measured case had a halogen, a precursor or a large ligand, or was on Mo or a compound."], "this_network": {"fragments": 76, "steps": {"with a saddle": 105, "with no saddle on their lowest proposed path": 3, "with an estimated top": 2}, "layers": 12}, "how_steps_are_given": "Each functional's list is the reaction energy and the barrier (electronic, in eV), and log10 of the rate constant per second at 200, 300 and 400 °C. All are for the bare face, and count from reactants that lie apart, so crowding changes them. A rate is the constant times each reactant's coverage, and a landing's is for one site at its dose's pressure. The bonds and the prefactor are rev-vdW-DF2's, and the prefactor goes with the electronic barrier at 300 °C. The lists of fastest steps rank only scissions, chosen transfers and desorption, and not additions or most other reverse steps, which may be faster.", "cycle": {"simulation": "rev-vdW-DF2's at 75 °C", "outcome": "unlimited growth, with solid C favoured", "its last cycle's balance for each Ru atom, to two figures, without traces but with side reactions, which an endless supply of gas can make huge": "Ru(chd)(CO)3(g) + 1000 HCOOH(g) → Ru(s) + C6H6(g) + 1000 CO2(g) + 4.1 CO(g) + 1000 H2(g) + 1.1 H2O(g)", "doubt": "For its gases to leave at 75 °C, the model's crowding has to weaken their binding: C6H6's by at least 1.4 eV. On a real face they may stay, or react in another way.", "route": "One closed route along that cycle's net flows, for one unit of Ru. Others run beside it, so its net reaction needn't be the balance. On balance this route takes up no HCOOH.", "net": {"reaction": "Ru(chd)(CO)3(g) → Ru(s) + C6H6(g) + 3 CO(g) + H2(g)", "electronic energy, and free energy at 200, 300 and 400 °C with each gas at 1 bar, in eV": {"rev-vdW-DF2": [2.6, -0.44, -0.99, -1.54], "r²SCAN+rVV10": [2.89, -0.15, -0.7, -1.25], "optB88-vdW": [2.48, -1.12, -1.66], "RPBE": [2.16, -0.88, -1.43, -1.98]}, "by_other_methods": {"about": "Enthalpy at 298 K, partly from measurement. The gases and the solid's free atoms are in each method, in Gaussians, with rev-vdW-DF2's vibrations. It has no spin–orbit coupling, whose lowering of a heavy atom would put deposition further downhill. No rate or simulation uses it. Against the tabulated enthalpies of 12 reductions of gaseous halides and oxides by H₂, the mean absolute error was 0.46 eV (20% of the mean size) in ωB97M-V, 0.55 (23%) in ωB97M(2) and 0.35 (15%) in CCSD(T). So ωB97M-V missed our pass mark (0.5 eV and 15%). On the 26 reactions by which the slabs' methods were checked, the mean absolute error was 0.72 eV (21% of the mean size) in ωB97M-V, 0.85 (25%) in ωB97M(2) and 0.32 (9.4%) in CCSD(T). On the 3 that burn ligands, the mean absolute error was 1.68 eV (2.7% of the mean size) in ωB97M-V, 1.68 (2.7%) in ωB97M(2) and 0.32 (2.1%) in CCSD(T) (on the 1 that gave a value). No scored case had Rh or Ir.", "enthalpy_at_25_°C_eV": {"CCSD(T)": 1.58, "ωB97M-V": 1.03, "ωB97M(2)": 2.01}}}, "doses": [{"dose": "Ru(chd)(CO)3", "sum": "Ru(chd)(CO)3(g) → Ru(s) + C6H6(g) + 3 CO(g) + 2 H*", "steps": [{"step": "Ru(chd)(CO)3(g) → Ru(chd)(CO)3*", "rev-vdW-DF2": [-4.48, 0.0, 3.7, 3.7, 3.6], "r²SCAN+rVV10": [-5.22, 0.0, 3.7, 3.7, 3.6], "optB88-vdW": [-4.17, 0.0, 3.7, 3.7, 3.6], "RPBE": [-1.57, 0.0, 3.7, 3.7, 3.6]}, {"step": "Ru(chd)(CO)3* → Ru(cyclo[CH2CHCHCHCHCH])(CO)3* + H*", "rev-vdW-DF2": [-0.83, 0.29, 11.1, 11.4, 11.7], "r²SCAN+rVV10": [-0.91, 0.31, 10.9, 11.3, 11.5], "optB88-vdW": [-0.8, 0.37, 10.3, 10.8, 11.1], "RPBE": [-0.74, 0.41, 9.9, 10.4, 10.8], "bonds_at_the_saddle": "C–H 1.50 Å", "log10_prefactor": 14.0}, {"step": "Ru(cyclo[CH2CHCHCHCHCH])(CO)3* → Ru(CO)3* + cyclo[CH2CHCHCHCHCH]*", "rev-vdW-DF2": [-0.22, 0.52, 7.9, 8.9, 9.6], "r²SCAN+rVV10": [-0.2, 0.6, 7.0, 8.1, 8.9], "optB88-vdW": [-0.18, 0.44, 8.8, 9.6, 10.2], "RPBE": [-0.15, 0.37, 9.5, 10.2, 10.7], "bonds_at_the_saddle": "Ru–C 2.64 Å", "log10_prefactor": 13.4}, {"step": "cyclo[CH2CHCHCHCHCH]* → C6H6* + H*", "rev-vdW-DF2": [-0.8, 0.26, 10.2, 10.6, 10.9], "r²SCAN+rVV10": [-0.92, 0.22, 10.6, 10.9, 11.1], "optB88-vdW": [-0.66, 0.37, 9.1, 9.7, 10.1], "RPBE": [-0.6, 0.42, 8.5, 9.2, 9.6], "bonds_at_the_saddle": "C–H 1.16 Å", "log10_prefactor": 12.9}, {"step": "C6H6* → C6H6(g)", "rev-vdW-DF2": [2.67, 2.67, -11.5, -6.5, -3.0], "r²SCAN+rVV10": [3.08, 3.08, -15.8, -10.0, -6.0], "optB88-vdW": [2.39, 2.39, -8.5, -4.0, -0.9], "RPBE": [0.83, 0.83, 8.2, 9.7, 10.8], "log10_prefactor": 17.0}, {"step": "Ru(CO)3* → Ru(CO)2* + CO*", "rev-vdW-DF2": [-0.7, 0.04, 12.7, 12.8, 12.9], "r²SCAN+rVV10": [-0.81, 0.02, 13.0, 13.1, 13.1], "optB88-vdW": [-0.61, 0.0, 13.0, 13.1, 13.1], "RPBE": [-0.59, 0.0, 13.0, 13.1, 13.1], "bonds_at_the_saddle": "Ru–C 2.80 Å", "log10_prefactor": 13.2}, {"step": "Ru(CO)2* → Ru(CO)* + CO*", "rev-vdW-DF2": [-0.04, 0.39, 9.2, 9.9, 10.4], "r²SCAN+rVV10": [0.04, 0.43, 8.7, 9.5, 10.1], "optB88-vdW": [-0.06, 0.31, 9.9, 10.5, 11.0], "RPBE": [-0.16, 0.25, 10.6, 11.1, 11.4], "bonds_at_the_saddle": "Ru–C 3.05 Å", "log10_prefactor": 13.3}, {"step": "Ru(CO)* → Ru* + CO*", "rev-vdW-DF2": [-0.08, 0.18, 10.7, 11.1, 11.4], "r²SCAN+rVV10": [-0.01, 0.2, 10.5, 10.9, 11.2], "optB88-vdW": [-0.09, 0.08, 11.8, 12.0, 12.1], "RPBE": [-0.09, 0.04, 12.2, 12.3, 12.4], "bonds_at_the_saddle": "Ru–C 2.91 Å", "log10_prefactor": 12.7}, {"step": "CO* → CO(g)", "times": "3", "rev-vdW-DF2": [2.19, 2.19, -6.9, -2.9, -0.2], "r²SCAN+rVV10": [2.37, 2.37, -8.8, -4.5, -1.5], "optB88-vdW": [2.07, 2.07, -5.6, -1.8, 0.7], "RPBE": [1.63, 1.63, -0.9, 2.0, 4.0], "log10_prefactor": 16.3}, {"step": "Ru* → Ru(s)", "reaction_energy_eV": {"rev-vdW-DF2": -0.82, "r²SCAN+rVV10": -0.86, "optB88-vdW": -0.75, "RPBE": -0.7}}]}, {"dose": "HCOOH", "sum": "2 H* → H2(g)", "steps": [{"step": "2 H* → H2*, with no saddle by assumption", "note": "Many starts of H2* fell apart as they relaxed on the learned potential PET-MAD, so the simulation lets it split and rejoin with no saddle, beside any path that has one. DFT didn't test that.", "reaction_energy_eV": {"rev-vdW-DF2": 0.81, "r²SCAN+rVV10": 0.92, "optB88-vdW": 0.74, "RPBE": 0.74}}, {"step": "H2* → H2(g)", "rev-vdW-DF2": [0.53, 0.53, 9.0, 9.9, 10.5], "r²SCAN+rVV10": [0.68, 0.68, 7.4, 8.6, 9.4], "optB88-vdW": [0.47, 0.47, 9.6, 10.4, 10.9], "RPBE": [0.32, 0.32, 11.3, 11.8, 12.1], "log10_prefactor": 14.6}]}]}, "competing_reactions": {"fastest_steps_of_each_reactant_and_ligand": {"Ru(chd)(CO)3*": [{"step": "Ru(chd)(CO)3* → Ru(cyclo[CH2CHCHCHCHCH])(CO)3* + H*", "values": "as above"}, {"step": "Ru(chd)(CO)3* → Ru(chd)(CO)2* + CO*", "note": "Its lowest proposed path had no saddle. Any further barrier is the height of a pose on that path over the lowest one.", "rev-vdW-DF2": [0.17, 10.9, 11.3, 11.5], "r²SCAN+rVV10": [-0.53, 0.29, 9.6, 10.2, 10.6], "optB88-vdW": [0.1, 11.6, 11.9, 12.0], "RPBE": [-0.86, 0.0, 12.8, 12.8, 12.8], "log10_prefactor": 12.8}, {"step": "Ru(chd)(CO)3* → Ru(CO)3* + chd*", "rev-vdW-DF2": [-0.37, 9.7, 10.2, 10.6], "r²SCAN+rVV10": [-0.4, 0.29, 9.6, 10.1, 10.5], "optB88-vdW": [-0.3, 0.21, 10.5, 10.9, 11.1], "RPBE": [-0.23, 0.16, 10.9, 11.2, 11.4], "bonds_at_the_saddle": "Ru–C 2.75 Å", "log10_prefactor": 12.7}, {"step": "Ru(chd)(CO)3* → Ru(chd)(CO)3(g)", "rev-vdW-DF2": [4.48, 4.48, -28.7, -20.2, -14.3], "r²SCAN+rVV10": [5.22, 5.22, -36.5, -26.7, -19.8], "optB88-vdW": [4.17, 4.17, -25.4, -17.5, -12.0], "RPBE": [1.57, 1.57, 2.3, 5.3, 7.5], "log10_prefactor": 19.2}], "HCOOH*": [{"step": "HCOOH* → COOH* + H*", "rev-vdW-DF2": [-0.79, 0.09, 13.0, 13.1, 13.1], "r²SCAN+rVV10": [-0.85, 0.06, 13.0, 13.1, 13.1], "optB88-vdW": [-0.7, 0.17, 12.5, 12.7, 12.8], "RPBE": [-0.85, 0.04, 13.0, 13.1, 13.1], "bonds_at_the_saddle": "C–H 1.34 Å", "log10_prefactor": 13.9}, {"step": "HCOOH* → HCOO* + H*", "rev-vdW-DF2": [-1.04, 0.43, 11.5, 12.1, 12.5], "r²SCAN+rVV10": [-1.08, 0.55, 10.2, 11.0, 11.6], "optB88-vdW": [-1.08, 0.4, 11.8, 12.3, 12.7], "RPBE": [-1.32, 0.07, 13.0, 13.1, 13.1], "bonds_at_the_saddle": "O–H 1.33 Å", "log10_prefactor": 15.9}, {"step": "HCOOH* → HCO* + OH*", "rev-vdW-DF2": [-1.13, 0.24, 11.3, 11.7, 12.0], "r²SCAN+rVV10": [-1.23, 0.3, 10.6, 11.2, 11.5], "optB88-vdW": [-1.1, 0.21, 11.6, 12.0, 12.2], "RPBE": [-1.01, 0.12, 12.6, 12.8, 12.9], "bonds_at_the_saddle": "C–O 1.92 Å", "log10_prefactor": 13.8}, {"step": "HCOOH* → HCOOH(g)", "rev-vdW-DF2": [1.08, 1.08, 6.8, 8.7, 10.1], "r²SCAN+rVV10": [1.36, 1.36, 3.8, 6.3, 8.0], "optB88-vdW": [1.06, 1.06, 7.0, 8.9, 10.1], "RPBE": [0.0, 0.0, 13.0, 13.1, 13.1], "log10_prefactor": 18.2}], "chd*": [{"step": "chd* → cyclo[CH2CHCHCHCHCH]* + H*", "rev-vdW-DF2": [-0.67, 0.0, 13.0, 13.1, 13.1], "r²SCAN+rVV10": [-0.71, 0.03, 13.0, 13.1, 13.1], "optB88-vdW": [-0.68, 0.0, 13.0, 13.1, 13.1], "RPBE": [-0.65, 0.0, 13.0, 13.1, 13.1], "bonds_at_the_saddle": "C–H 1.39 Å", "log10_prefactor": 13.1}, {"step": "chd* → chd(g)", "rev-vdW-DF2": [2.73, 2.73, -10.9, -5.7, -2.2], "r²SCAN+rVV10": [3.18, 3.18, -15.7, -9.7, -5.5], "optB88-vdW": [2.5, 2.5, -8.4, -3.7, -0.4], "RPBE": [0.89, 0.89, 8.7, 10.4, 11.6], "log10_prefactor": 18.3}], "CO*": [{"step": "CO* → C* + O*", "rev-vdW-DF2": [-0.78, 1.51, -3.3, -0.5, 1.4], "r²SCAN+rVV10": [-0.95, 1.5, -3.2, -0.5, 1.4], "optB88-vdW": [-0.69, 1.59, -4.1, -1.3, 0.8], "RPBE": [-0.52, 1.73, -5.6, -2.5, -0.3], "bonds_at_the_saddle": "C–O 1.76 Å", "log10_prefactor": 12.7}, {"step": "CO* → CO(g)", "values": "as above"}]}, "the_precursor_alone": {"about": "One dose and purge of the precursor on the clean face at 400 °C, in rev-vdW-DF2's simulation.", "gases_given_off_less_taken_up_per_nm2": {"CO(g)": 190000, "Ru(chd)(CO)3(g)": -64000, "H2(g)": 64000, "C6H6(g)": 64000, "chd(g)": 310}, "left_on_each_nm2": {"CCHCHC*": 4.4, "C2*": 0.094}, "one_of_its_routes": "Ru(chd)(CO)3(g) → Ru(s) + C6H6(g) + 3 CO(g) + H2(g)", "steps": [{"step": "Ru(chd)(CO)3(g) → Ru(chd)(CO)3*", "values": "as above"}, {"step": "Ru(chd)(CO)3* → Ru(cyclo[CH2CHCHCHCHCH])(CO)3* + H*", "values": "as above"}, {"step": "Ru(cyclo[CH2CHCHCHCHCH])(CO)3* → Ru(CO)3* + cyclo[CH2CHCHCHCHCH]*", "values": "as above"}, {"step": "cyclo[CH2CHCHCHCHCH]* → C6H6* + H*", "values": "as above"}, {"step": "C6H6* → C6H6(g)", "values": "as above"}, {"step": "Ru(CO)3* → Ru(CO)2* + CO*", "values": "as above"}, {"step": "Ru(CO)2* → Ru(CO)* + CO*", "values": "as above"}, {"step": "Ru(CO)* → Ru* + CO*", "values": "as above"}, {"step": "CO* → CO(g)", "times": "3", "values": "as above"}, {"step": "2 H* → H2*, with no saddle by assumption", "values": "as above"}, {"step": "H2* → H2(g)", "values": "as above"}, {"step": "Ru* → Ru(s)", "values": "as above"}]}, "by_thermodynamics": {"about": "Each reactant's most favourable overall reaction by itself or with the film, whatever its rate, among the calculated solids and this network's gases, by rev-vdW-DF2's free energy at 300 °C.", "Ru(chd)(CO)3": {"reaction": "Ru(chd)(CO)3(g) → Ru(s) + 11/2 C(s) + 3/2 CO2(g) + 2 CH4(g)", "electronic energy, and free energy at 200, 300 and 400 °C with each gas at 1 bar, in eV": {"rev-vdW-DF2": [-3.62, -4.99, -5.26, -5.51], "r²SCAN+rVV10": [-3.72, -5.1, -5.36, -5.61], "optB88-vdW": [-3.59, -4.96, -5.23, -5.48], "RPBE": [-2.92, -4.29, -4.55, -4.81]}, "agreement": "The functionals agree on the sign at 300 °C, where they differ by up to 0.81 eV, or 16% of its mean size."}, "HCOOH": {"reaction": "HCOOH(g) → 3/4 CO2(g) + 1/4 CH4(g) + 1/2 H2O(g)", "electronic energy, and free energy at 200, 300 and 400 °C with each gas at 1 bar, in eV": {"rev-vdW-DF2": [-0.48, -0.78, -0.84, -0.9], "r²SCAN+rVV10": [-0.51, -0.81, -0.87, -0.93], "optB88-vdW": [-0.5, -0.8, -0.86, -0.92], "RPBE": [-0.62, -0.92, -0.98, -1.04]}, "agreement": "The functionals agree on the sign at 300 °C, where they differ by up to 0.14 eV, or 16% of its mean size."}}, "decomposition_in_the_gas": {"method": "Single points in Gaussian bases in our DFT code, on PBE0-D3(BJ) structures, for the single steps that a search with the learned potential OrbMol-v2 found likeliest. Saddles have transition-state theory's rates, and bonds that break without one a ceiling, from rejoining at every collision. The rates are for 10 Pa of the vapour in 100 Pa of N2, and are forward ones alone, so less is lost where the products rejoin. Surfaces, chains and routes of several steps aren't counted, and can be far faster. Against 5 measured rates of silanes' and aluminium alkyls' eliminations at high pressure, the rates were off by a mean factor of 18.1 in ωB97M-V, 19.8 in PBE0-D3(BJ) and 86.0 in r²SCAN-D4. As free-energy barriers, in ωB97M-V, 8 differences between them of over 0.2 eV (0.68 on average) were 29% off, and 100% had the right sign. So ωB97M-V missed our pass mark (tenfold, with differences under 50% off and 85% right in sign). No transition metal's rate was checked, nor the slowing at low pressure. These rates aren't in the simulation.", "Ru(chd)(CO)3": {"fastest_at_400_°C": "Ru(chd)(CO)3 → Ru(chd)(CO)2 + CO", "doubts": ["A cyclic diene can pass its hydrogens to the metal and on to another ligand, or lose them as H2, in several steps, which the total lacks."], "log10 of a ceiling on the calculated channels' forward rate per second at 200, 300 and 400 °C": {"ωB97M-V": [0.9, 4.0, 5.7], "PBE0-D3(BJ)": [-1.1, 2.3, 4.6], "r²SCAN-D4": [-1.6, 1.9, 4.3], "ωB97M(2)": [-0.6, 2.7, 4.9], "CCSD(T)": [0.6, 3.7, 5.6]}}, "HCOOH": {"fastest_at_400_°C": "HCOOH → H2O + CO", "log10 of the calculated channels' forward rate per second at 200, 300 and 400 °C": {"ωB97M-V": [-18.4, -13.1, -9.4], "PBE0-D3(BJ)": [-18.0, -12.8, -9.1], "r²SCAN-D4": [-16.7, -11.7, -8.2], "ωB97M(2)": [-18.3, -13.0, -9.3], "CCSD(T)": [-18.4, -13.1, -9.3]}}}}, "simulated_growth": {"about": "Simulated every 25 °C. Growth is the metal's atoms a nm² in the last cycle, and counts from 0.15. It's unlimited, as in chemical vapour deposition, if it's over 30 or if a dose of the precursor by itself still deposits over a quarter as much after 200 to 1,900 s of it, on the shared steps, which lack any traps or routes that this cycle's add. That deposit may then still be changing, by tenfold or more. What one reactant deposits otherwise is named at about that share, and etching is a net loss of the metal. Such rates assume an endless supply of gas. Self-limited growth needn't be saturated, since the cycle may clear the residues that stop a reactant by itself. A window is where growth is self-limited, the metal's share of the deposit is within 9 at.% of the film's, the precursor doesn't go on depositing with its residues, and no foreign solid is named. One is named only if it's favoured at the end of every dose (in unlimited growth, of the precursor's), among the elements and the incomplete set of compounds, nearly all binary, that were calculated. The face also has to hold over one atom a nm² of each of its foreign elements, even if only in whole ligands, so a solid may be favoured within a window too. Of several, the one that gains most for each of its atoms is named, though another may be more stable. Where the cycles swing, and no solid passes that test in all of them, one that passes it in over half of them is named. All four functionals put every checked deposition from a halide, a carbonyl or RuO4 too far uphill, by about half of its enthalpy's mean size, so a lack of growth, or etching, may be false even where they agree.", "doubt": "As the precursor lands, a ligand already lets go of much of its hold on the metal, so its binding includes that, and its first barriers aren't those of the whole molecule. Whether a search finds such a form is partly chance, and can make similar precursors' binding differ by over 2 eV. The precursor's carbon has no sink in the model's main runs, so any that stays shuts the face, and limits the growth by assumption. A lack of deposition by the precursor alone, or a window's upper end, is therefore no sign that it's stable. In the other limit, if its carbon can also become graphite with no barrier, which may be too easy, the precursor alone first goes on depositing at 75 °C in rev-vdW-DF2. Only bare C atoms and chains become graphite, so any other fragments can jam the face, and delay that by over 100 K. At 350 to 375 °C in RPBE the cycles don't settle, but swing, and their mean is given. Such swings need the model's uniform layer, and may not be real.", "rev-vdW-DF2": {"outcomes": {"50 °C": "no growth of Ru, with solid C favoured", "75 °C": "unlimited growth, with solid C favoured", "100 to 175 °C": "unlimited growth", "200 to 650 °C": "unlimited growth, with solid C favoured"}, "°C": [100, 150, 200, 250, 300, 350, 400], "Ru in a cycle": [2.2, 87, 1700, 17000, 100000, 130000, 80000], "Ru from the precursor alone, with no sink for its carbon": [2.2, 86, 1700, 18000, 77000, 1.0, 0], "Ru from the precursor alone, if its residues can form solids, and its carbon graphite, with no barrier": [2.2, 86, 1700, 18000, 110000, 130000, 120000], "C left in broken ligands by its first dose": [0, 0, 0, 0.013, 0.65, 8.9, 18], "at_50_°C_where_the_cycles_give_no_growth": {"left_on_each_nm2": {"CO*": 10, "H*": 9.4, "O*": 7.6}, "most_limiting_step": "CO* → CO(g), in the dose and purge of HCOOH. Its barrier on the bare face is 2.19 eV. Made ten times faster both ways, it raises the growth a few cycles later from 0.054 to 0.2, the most of 16 tried that pile up no residue. Over the last 20 of 200 more cycles the mean growth is 0.2 with that haste, and 0.054 without."}}, "r²SCAN+rVV10": {"outcomes": {"50 to 75 °C": "no growth of Ru", "100 to 200 °C": "unlimited growth", "225 to 650 °C": "unlimited growth, with solid C favoured"}, "°C": [100, 150, 200, 250, 300, 350, 400], "Ru in a cycle": [0.35, 12, 300, 3800, 22000, 110000, 120000], "Ru from the precursor alone, with no sink for its carbon": [0.27, 12, 300, 4000, 30000, 73000, 0], "Ru from the precursor alone, if its residues can form solids, and its carbon graphite, with no barrier": [0.27, 12, 300, 4000, 32000, 120000, 120000], "C left in broken ligands by its first dose": [0, 0, 0, 0.0058, 0.08, 1.6, 11], "at_75_°C_where_the_cycles_give_no_growth": {"left_on_each_nm2": {"H*": 12, "CO*": 11, "O*": 8.0}, "most_limiting_step": "CO* → CO(g), in the dose and purge of HCOOH. Its barrier on the bare face is 2.37 eV. Made ten times faster both ways, it raises the growth a few cycles later from 0.0033 to 0.17, the most of 16 tried that pile up no residue. Over the last 20 of 200 more cycles the mean growth is 0.17 with that haste, and 0.0033 without."}}, "optB88-vdW": {"outcomes": {"50 °C": "no growth of Ru, with solid C favoured", "75 to 150 °C": "unlimited growth, with solid C favoured", "175 °C": "unlimited growth", "200 to 550 °C": "unlimited growth, with solid C favoured", "575 °C": "the equations couldn't be integrated", "600 to 650 °C": "unlimited growth, with solid C favoured"}, "°C": [100, 150, 200, 250, 300, 350, 400], "Ru in a cycle": [4.0, 160, 2900, 28000, 110000, 130000, 100000], "Ru from the precursor alone, with no sink for its carbon": [4.0, 160, 2900, 28000, 99000, 5.4, 0], "Ru from the precursor alone, if its residues can form solids, and its carbon graphite, with no barrier": [4.0, 160, 2900, 28000, 110000, 130000, 120000], "C left in broken ligands by its first dose": [0, 0, 0, 0, 0.21, 8.8, 18], "at_50_°C_where_the_cycles_give_no_growth": {"left_on_each_nm2": {"CO*": 10, "O*": 7.6, "H*": 4.6}, "most_limiting_step": "CO* → CO(g), in the dose and purge of HCOOH. Its barrier on the bare face is 2.07 eV. Made ten times faster both ways, it raises the growth a few cycles later from 0.067 to 0.31, the most of 17 tried that pile up no residue. Over the last 20 of 200 more cycles the mean growth is 0.31 with that haste, and 0.067 without."}}, "RPBE": {"outcomes": {"50 to 175 °C": "unlimited growth", "200 to 425 °C": "unlimited growth, with solid C favoured", "450 to 650 °C": "unlimited growth"}, "°C": [100, 150, 200, 250, 300, 350, 400], "Ru in a cycle": [17, 300, 40, 150, 440, 1100], "Ru from the precursor alone, with no sink for its carbon": [17, 300, 0.77, 0.23, 0.014, 0.14], "Ru from the precursor alone, if its residues can form solids, and its carbon graphite, with no barrier": [17, 300, 2400, 7400, 8000, 2100, 490], "still_changing_in_the_last_cycle": "225 and 275 to 300 °C", "where_the_layer_swings_from_cycle_to_cycle_so_that_the_last_ones'_mean_is_given": "350 to 375 °C", "C left in broken ligands by its first dose": [0, 0, 0.026, 0.67, 7.4, 5.7, 4.4]}, "rev-vdW-DF2, if every adsorbate crowds every other": {"50 °C": "no growth of Ru", "75 to 175 °C": "unlimited growth", "200 to 225 °C": "unlimited growth, with solid C favoured", "250 to 275 °C": "unlimited growth", "300 to 650 °C": "unlimited growth, with solid C favoured"}}, "one_simulated_cycle": {"about": "Cycle 11 of rev-vdW-DF2's simulation at 75 °C, on each nm². Only the largest amounts are given.", "doses": [{"dose": "Ru(chd)(CO)3", "gases_given_off_less_taken_up": {"CO(g)": 0.89, "H2(g)": 0.59, "Ru(chd)(CO)3(g)": -0.36, "C6H6(g)": 0.36, "CO2(g)": 0.036}, "left_after_its_purge": {"CO*": 10, "O*": 7.6, "H*": 5.9}}, {"dose": "HCOOH", "gases_given_off_less_taken_up": {"HCOOH(g)": -370, "CO2(g)": 370, "H2(g)": 370, "CO(g)": 0.6, "H2O(g)": 0.41}, "left_after_its_purge": {"CO*": 9.9, "O*": 7.6, "H*": 6.4}}]}, "simulated_window_up_to_400_°C": {"rev-vdW-DF2": "none", "r²SCAN+rVV10": "none", "optB88-vdW": "none", "RPBE": "none", "agreement": "No functional has one.", "rev-vdW-DF2, if every adsorbate crowds every other": "none"}}